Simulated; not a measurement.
{"formula": "Co2Rh7", "space_group": "P-31m", "property": "electric field gradients and quadrupole couplings", "method": {"name": "r²SCAN", "program": "dft", "known_error": "In our tests on 74 crystals, none a known magnet or with a U, 83 quadrupole couplings lay typically 10% from the measured ones, but small ones can be far off, and in four salts with nearly degenerate d orbitals Fe's Mössbauer splittings were mostly 1.6 to 3 times too large."}, "notes": ["The gradients are for atoms at rest. Vzz is the tensor's principal value of largest size. A coupling is the size of eQVzz/h, for the isotope's tabulated quadrupole moment Q (Stone, IAEA, INDC(NDS)-0833, 2021). A site's number counts its element's sites in the structure's order.", "The gradients are those of the magnetic state, whose order, uneven filling of the orbitals or slight distortion can give a site a gradient or an asymmetry that the structure's symmetry forbids. Where it makes a site's atoms differ, the largest is given. An NQR line leaves out the hyperfine field of that order, which would split it.", "The remaining notes are on the crystal's structure and ground state.", "r²SCAN puts the magnetic metals Cr, Fe and Co too low in energy beside many of their compounds, so one that has been made can seem unstable, most of all where that element is among its competing phases.", "r²SCAN can give a metal moments that are too large, or that the real one lacks, and can choose the wrong order."], "caution": "Some of these results are doubtful; see the notes after them.", "values": {"sites": {"Co": {"Vzz_1e21_V_per_m2": -0.5, "asymmetry": 0.0, "Vzz_axis": "along c", "isotope": "59Co", "quadrupole_coupling_size_MHz": 5.11, "highest_NQR_line_MHz": 1.1}, "Rh1": {"Vzz_1e21_V_per_m2": 1.44, "asymmetry": 0.0}, "Rh2": {"Vzz_1e21_V_per_m2": 1.48, "asymmetry": 0.92}}}, "structure": {"cell": {"a": 4.608, "c": 6.499}, "sites": [["Co", "2c", "1/3", "2/3", 0], ["Rh", "1a", 0, 0, 0], ["Rh", "6k", 0.3346, 0, 0.3261]], "relaxed_in": "r²SCAN", "starting_structure": "a calculated one from the Alexandria database"}, "ground_state": {"method": "r²SCAN", "program": "dft", "energy_above_hull_meV_per_atom": 43, "magnetic_order": "antiferromagnetic"}, "notes_on_the_results": {"notes": ["By Löwdin's projections, Co's d orbitals hold 7.58 electrons, and dxy + dx²−y² − (dxz + dyz)/2 − dz² is +0.04, with z along the axis of Vzz. These counts move charge from anions to cations, so they compare only between sites with like neighbours, and to about 0.03 electron. A positive imbalance makes Vzz more positive, but uneven p orbitals, which aren't counted, often outweigh it.", "At Rh1 and Rh2, a coarser mesh of k-points may change the gradient by up to a quarter, or by 0.04 × 10²¹ V/m² where it is small.", "Where the asymmetry is near 1, Vzz's sign and axis say little.", "The remaining notes are on the crystal's structure and ground state.", "The ground state leaves out spin–orbit coupling, which is strong on Rh, and can change or remove the moments, and with them the order and any gap."]}, "run_times": {"this_property": ["r²SCAN single point with electric field gradients, 2 runs (18 atoms, spin-polarised): 31 s (768 k-points) and 41 s (484 k-points) on 16 vCPUs (AMD EPYC).", "r²SCAN single point (18 atoms, 484 k-points, spin-polarised): 73 s on 16 vCPUs (Intel Xeon).", "Together these used 39 vCPU-minutes."]}}